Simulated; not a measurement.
{"formula": "C11H8N4", "space_group": "P2_1/m", "property": "band gap", "method": {"name": "HSE06, without phonons or spin–orbit coupling, but for the values that name the coupling", "program": "dft", "known_error": ""}, "notes": ["HSE06's band edges were sought on its k-mesh, at points where the ground state's bands lie at or near their edges, and where its own levels pointed to a narrower gap. So a place that symmetry doesn't fix is usually taken from those bands, and is only rough.", "Coordinates of k are in the reciprocal axes of the conventional cell."], "caution": "The crystal's structure or ground state is in some doubt; see the notes after the results.", "structure": {"cell": {"a": 3.788, "b": 13.037, "c": 9.004, "beta": 99.17}, "sites": [["C", "2e", 0.1151, 0.25, 0.1266], ["C", "4f", 0.0248, 0.6544, 0.9675], ["C", "4f", 0.2298, 0.6981, 0.1085], ["C", "4f", 0.3776, 0.1983, 0.6416], ["C", "4f", 0.4124, 0.5203, 0.6759], ["C", "4f", 0.4226, 0.6417, 0.2335], ["H", "2e", 0.406, 0.25, 0.1518], ["H", "2e", 1.0208, 0.25, 0.2349], ["H", "4f", 0.1877, 0.1032, 0.0087], ["H", "4f", 0.1969, 0.606, 0.9101], ["H", "4f", 0.2242, 0.1554, 0.5501], ["N", "4f", 0.2671, 0.586, 0.6018], ["N", "4f", 0.4118, 0.5413, 0.2238]], "relaxed_in": "r²SCAN+rVV10", "starting_structure": "a measured one from the Crystallography Open Database"}, "values": {"band_gap_eV": 1.78, "gap_type": "indirect", "valence_top_at": "near k = (0.15, 0, −0.35)", "conduction_bottom_at": "zone-boundary point k = (0.5, 0, 0)", "least_direct_gap_eV": 2.13, "least_direct_gap_at": "near k = (0.44, 0, −0.15)", "band_gap_with_spin_orbit_eV": 1.78}, "ground_state": {"method": "r²SCAN+rVV10", "program": "dft", "energy_above_hull_meV_per_atom": 311, "band_gap_eV": 1.14, "magnetic_order": "none"}, "notes_on_the_results": {"notes": ["Spin–orbit coupling doesn't change the gap in r²SCAN on this structure, and so is taken not to change HSE06's.", "The remaining notes are on the crystal's structure and ground state.", "Its volume ends 8% smaller and its cell's a ends 6% shorter than in the measured structure from which it began. The calculation leaves out thermal and zero-point expansion."]}, "run_times": {"this_property": ["HSE06 single point with band energies (46 atoms, 48 k-points, bands at 7 k-points): 24 s on 32 vCPUs (AMD EPYC).", "r²SCAN single point (46 atoms, 20 k-points): 10 s on 4 vCPUs (AMD EPYC).", "r²SCAN single point (46 atoms, 96 k-points): 11 s on 16 vCPUs (AMD EPYC).", "r²SCAN single point with band energies, 3 runs (46 atoms, 20 k-points): from 6 s (bands at 36 k-points) to 15 s (bands at 80 k-points) on 16 vCPUs (AMD EPYC), summing to 27 s.", "r²SCAN+SOC single point with band energies (46 atoms, 20 k-points, with a search for the band edges over many further k-points): 17 s on 16 vCPUs (AMD EPYC).", "Together these used 28 vCPU-minutes.", "Of these, the runs added for a study of the band edges with spin–orbit coupling (methods run: r²SCAN, r²SCAN+SOC) used 15 vCPU-minutes.", "A calculation may also rest on runs that weren't added for it."]}}